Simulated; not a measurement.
{"formula": "CaLa2Mg3", "space_group": "P4/mmm", "property": "electric field gradients and quadrupole couplings", "method": {"name": "r²SCAN", "program": "dft", "known_error": "In our tests on 74 crystals, 83 quadrupole couplings of various elements lay typically 10% from the measured ones, and within 25% four times in five, though small ones can be far off."}, "notes": ["The gradients are for atoms at rest. Vzz is the tensor's principal value of largest size. A coupling is the size of eQVzz/h, for the isotope's tabulated quadrupole moment Q (Stone, IAEA, INDC(NDS)-0833, 2021). A site's number counts its element's sites in the structure's order."], "caution": "Some of these results are doubtful; see the notes after them.", "structure": {"cell": {"a": 3.988, "c": 11.915}, "sites": [["Ca", "1a", 0, 0, 0], ["La", "2g", 0, 0, 0.3376], ["Mg", "1d", 0.5, 0.5, 0.5], ["Mg", "2h", 0.5, 0.5, 0.1674]], "relaxed_in": "r²SCAN", "starting_structure": "a calculated one from the Alexandria database"}, "values": {"sites": {"Ca": {"Vzz_1e21_V_per_m2": -0.89, "asymmetry": 0.0, "isotope": "43Ca", "quadrupole_coupling_size_MHz": 0.883, "highest_NQR_line_MHz": 0.189}, "La": {"Vzz_1e21_V_per_m2": 1.14, "asymmetry": 0.0, "Vzz_axis": "along c", "isotope": "139La", "quadrupole_coupling_size_MHz": 5.69, "highest_NQR_line_MHz": 1.22}, "Mg1": {"Vzz_1e21_V_per_m2": 0.19, "asymmetry": 0.0, "isotope": "25Mg", "quadrupole_coupling_size_MHz": 0.905, "highest_NQR_line_MHz": 0.271}, "Mg2": {"Vzz_1e21_V_per_m2": -0.11, "asymmetry": 0.0, "isotope": "25Mg", "quadrupole_coupling_size_MHz": 0.512, "highest_NQR_line_MHz": 0.153}}}, "ground_state": {"method": "r²SCAN", "program": "dft", "energy_above_hull_meV_per_atom": 14, "magnetic_order": "none"}, "notes_on_the_results": {"notes": ["At Ca, Mg1 and Mg2, a coarser mesh of k-points may change the gradient by up to a quarter, or by 0.04 × 10²¹ V/m² where it is small."]}, "run_times": {"this_property": ["r²SCAN single point with electric field gradients (6 atoms, 2,250 k-points): 9 s on 16 vCPUs (AMD EPYC).", "r²SCAN single point with electric field gradients (6 atoms, 968 k-points): 16 s on 4 vCPUs (AMD EPYC).", "Together these used 3.5 vCPU-minutes."]}}